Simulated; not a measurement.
{"step": "BH2Cl* → BH2* + Cl*", "face": "Rh(100)", "about": "Part of a network of reactions for the thermal atomic layer deposition of Rh on itself. The slab was cut from the crystal at rev-vdW-DF2's lattice (a = 3.811 Å), and is 7.6 Å thick, with its lowest 60% of atoms held. In rev-vdW-DF2 its surface energy is 14% above that of the lowest face that was tried, (111). In rev-vdW-DF2's tests of this slab with Cl, CO and an adatom, a finer k-mesh than the energies' moved an energy of adsorption by up to 0.01 eV (0.6%), a wider cell (where the site was the same) by 0.007 eV (0.4%), and more held layers by 0.02 eV (1.1%), where the percentages are of those energies' mean size.", "method": "Plane-wave PAW DFT in our DFT code. rev-vdW-DF2 made the structures and vibrations, from starts that learned potentials proposed, and r²SCAN+rVV10, optB88-vdW and RPBE are single points on those structures. optB88-vdW is close kin to rev-vdW-DF2, so their agreement shows little, and RPBE has no dispersion, so it binds large fragments too weakly. A star marks what is adsorbed. Each fragment is alone in its cell on a clean face, where a film that grows is crowded and rough. Energies are electronic, with no zero-point energy unless they say so. The slab is Rh80, with its lowest 48 atoms held, in a cell of 1.16 nm² by 22.5 Å, with a dipole correction. Its k-mesh is 2×2 shifted for structures and 3×3 for energies, which are extrapolated from a Gaussian smearing of 0.2 eV. Each energy had a search for lower electronic states. rev-vdW-DF2's also tested for a magnet, and the other methods have spin only where it found one. Wavenumbers are with the slab held still, so by the reduced mass the stretch of a bond to one of its atoms is too low, by up to about half where that atom is much the lighter. Reactants and products are each at their lowest found, and apart, from runs that aren't among those timed here. Free molecules and solids were relaxed in rev-vdW-DF2 too, in cells and meshes of their own, and each method has one cutoff for them and the slab. Atoms count as bonded within 1.22 times the sum of their covalent radii plus 0.1 Å, and hollows of different stacking aren't told apart.", "search": "The learned potential PET-MAD began 18 scans and 40 guesses with the bonds half made, and refined the lowest, which it also tried at 24 other places. Another learned potential climbed from 32 copies of the lowest tops. DFT tried 2 of the lowest paths, and a lower one may exist. Moves between sites and conformers are taken to be faster than the step. One calculator jumped between all these structures, which is the likely cause of any warning on its trajectory's energy.", "known_errors": ["Against 15 barriers of small molecules on Ru, Rh, Ir and NiAl, derived from measurements (three are those of functionals that match molecular beams, one of them RPBE), the mean absolute error was 0.41 eV (46% of the mean size) in rev-vdW-DF2, 0.50 (55%) in r²SCAN+rVV10, 0.35 (39%) in optB88-vdW and 0.16 (18%) in RPBE. On average rev-vdW-DF2 put the 7 from the gas 0.56 eV (77%) too low, the 5 splittings on the surface 0.29 eV (31%) too low and the 3 recombinations 0.28 eV (22%) too high. In rev-vdW-DF2, 29 differences between them of over 0.2 eV (0.87 on average) were 58% off, and 86% had the right sign. So rev-vdW-DF2 missed our pass mark (0.2 eV and 25%, with differences under 50% off and 85% right in sign). RPBE met it. Trends between faces are barely tested. No measured case had a halogen, a precursor or a large ligand, or was on Mo or a silicide.", "A random 162 steps were searched again on PET-MAD alone, about three times as hard and from another seed. In rev-vdW-DF2 its top was over 0.1 eV lower (about 14% of a typical barrier) in 24, and that much higher in 11. Only 10 of the lower ones were converged saddles that lead to the products, and those were at most 0.5 eV lower.", "As a test of the program alone, VASP made r²SCAN+rVV10 single points on the same structures for 1099 steps of smaller fragments without spin. Its barriers differed from our DFT code's by a mean 0.004 eV (0.6% of their mean size), and by at most 0.03."], "outcome": "The top is a saddle that was converged on DFT's forces, with a negative curvature along its mode. DFT relaxations from its two sides gave the structures before and after it. Those could stop at 0.05 eV/Å, so either may be a shelf and no true minimum.", "top_above_the_reactants_eV": {"rev-vdW-DF2": 0.02, "r²SCAN+rVV10": 0.01, "optB88-vdW": 0.02, "RPBE": 0.03, "range": "0.02 eV, of values near zero (0.01 eV without RPBE)"}, "top_above_the_free_molecule_eV": {"rev-vdW-DF2": -2.17, "r²SCAN+rVV10": -2.53, "optB88-vdW": -2.05, "RPBE": -1.26, "range": "1.27 eV, 63% of their mean size (0.48 eV without RPBE)", "signs": "agree"}, "reaction_energy_eV": {"rev-vdW-DF2": -1.2, "r²SCAN+rVV10": -1.51, "optB88-vdW": -0.99, "RPBE": -1.02, "range": "0.52 eV, 44% of their mean size (0.52 eV without RPBE)", "signs": "agree"}, "rates": {"about": "By transition-state theory, at kT/h over the highest in free energy of the top and the two sides, with no tunnelling, diffusion or count of equivalent paths. Where two fragments meet, a constant is per site, and is to be multiplied by both coverages. The adsorbate's atoms vibrate harmonically on a rigid slab, with imaginary modes and those under 50 cm⁻¹ raised to that, which understates the entropy of what is loosely bound.", "°C": [200, 300, 400], "forward": {"rev-vdW-DF2_zero_point_change_to_the_top_eV": -0.02, "rev-vdW-DF2_prefactor_over_the_top_at_300_°C_per_s": "5.2e+12", "log10_rate_constant_per_s": {"rev-vdW-DF2": [12.6, 12.7, 12.7], "r²SCAN+rVV10": [12.8, 12.8, 12.8], "optB88-vdW": [12.7, 12.7, 12.8], "RPBE": [12.6, 12.6, 12.6], "range": [0.2, 0.2, 0.2], "range_without_RPBE": [0.2, 0.1, 0.1]}}, "backward": {"rev-vdW-DF2_zero_point_change_to_the_top_eV": 0.11, "rev-vdW-DF2_prefactor_over_the_top_at_300_°C_per_s": "4.5e+12", "log10_rate_constant_per_s": {"rev-vdW-DF2": [-1.6, 0.9, 2.6], "r²SCAN+rVV10": [-4.7, -1.7, 0.4], "optB88-vdW": [0.8, 2.8, 4.3], "RPBE": [0.2, 2.4, 3.9], "range": [5.5, 4.5, 3.9], "range_without_RPBE": [5.5, 4.5, 3.9]}}, "from_the_gas": {"about": "Of an ideal gas that is trapped at every collision, and then either leaves or takes this step, on 15 sites a nm².", "collisions_per_site_and_s_at_10_Pa": [12000.0, 11000.0, 9700.0], "log10_chance_per_collision": {"rev-vdW-DF2": [0.0, 0.0, 0.0], "r²SCAN+rVV10": [0.0, 0.0, 0.0], "optB88-vdW": [0.0, 0.0, 0.0], "RPBE": [0.0, 0.0, 0.0], "range": [0.0, 0.0, 0.0], "range_without_RPBE": [0.0, 0.0, 0.0]}}}, "in_rev-vdW-DF2": {"apart": {"BH2Cl*": "B to 2 Rh; H to 1 Rh; Cl to 2 Rh", "BH2*": "B to 5 Rh; H to 2 Rh (×2)", "Cl*": "Cl to 4 Rh"}, "along_the_path": {"before": {"eV_against_the_top_on_the_structures_mesh": -0.02, "parting_B1–Cl4_Å": 2.0, "bonded": "B to 2 Rh; H to 1 Rh; Cl to 2 Rh"}, "top": {"eV_against_the_top_on_the_structures_mesh": 0.0, "parting_B1–Cl4_Å": 2.29, "bonded": "B to 2 Rh; H to 1 Rh; Cl to 2 Rh"}, "after": {"eV_against_the_top_on_the_structures_mesh": -1.2, "parting_B1–Cl4_Å": 5.44, "bonded": "B to 4 Rh; H to 1 Rh (×2); Cl to 4 Rh"}}, "at_the_top": {"bonds_to_the_slab_Å": {"B1–Rh(s)": [2.06, 2.14], "H3–Rh(s)": [1.68], "Cl4–Rh(s)": [2.41, 2.42]}, "own_bonds_Å": {"B1–H2": 1.2, "B1–H3": 1.39, "B1–Cl4": 2.29}, "bader_charge_e": -0.21, "bader_charges_e": {"B1": 1.0, "H2": -0.53, "H3": -0.27, "Cl4": -0.41}, "work_function_eV": {"clean": 5.37, "with_it": 5.32}, "d_band_centre_of_the_bonded_atoms_when_clean_eV": -1.69, "largest_move_of_a_slab_atom_Å": 0.13, "wavenumbers_cm-1": "173i 108 153 221 300 461 479 569 761 1207 1711 2528", "structure_Å": "B1 0.00 0.00 1.67; H2 -0.29 0.43 2.76; H3 -0.25 -1.36 1.80; Cl4 2.26 -0.07 2.01; Rh(s) -0.25 -1.45 0.13; Rh(s) -0.23 1.25 0.05; Rh(s) 2.48 -1.49 0.06; Rh(s) 2.47 1.34 0.07"}}, "notes": ["No barrier was sought between the gas and its adsorbed state."], "run_times": ["a search for a fragment's poses with the learned potential PET-MAD (84 atoms): 267 s on 16 vCPUs (Intel Xeon).", "a search for a step's saddles with the learned potential PET-MAD (84 atoms): 2,052 s on 16 vCPUs (Intel Xeon).", "rev-vdW-DF2 search for a saddle and its ends in our DFT code, with the learned potential PET-MAD choosing the steps, 2 runs (84 atoms): 1,328 to 1,765 s each on 16 vCPUs (Intel Xeon).", "rev-vdW-DF2 relaxation of a slab in our DFT code (80 atoms): 67 s on 16 vCPUs (Intel Xeon).", "rev-vdW-DF2 single point on a slab in our DFT code, with a search for lower electronic states, 3 runs (80 to 84 atoms): 26 to 531 s each on 16 vCPUs (AMD EPYC).", "r²SCAN+rVV10 single point on a slab in our DFT code, with a search for lower electronic states, 2 runs (80 to 84 atoms): 237 to 309 s each on 16 vCPUs (Intel Xeon).", "optB88-vdW single point on a slab in our DFT code, with a search for lower electronic states, 2 runs (80 to 84 atoms): 70 to 98 s each on 16 vCPUs (Intel Xeon).", "RPBE single point on a slab in our DFT code, with a search for lower electronic states, 2 runs (80 to 84 atoms): 41 to 60 s each on 16 vCPUs (Intel Xeon).", "searches for saddles and their ends with a learned potential, and not DFT (84 atoms): 15 s on one shared H100.", "rev-vdW-DF2 force constants of an adsorbate by finite differences in our DFT code (84 atoms): 748 s on 16 vCPUs (Intel Xeon)."]}